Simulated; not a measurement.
{"material": "amorphous Zr₉₃La₇ oxide", "nominal_atomic_percent": {"La": 2.36, "O": 66.27, "Zr": 31.37}, "how_its_cells_were_made": "The learned potential PET-MAD-S 1.6 cooled 6 melts of about 100 atoms (starting temperature 3600 to 4200 K) at 79 to 92 K/ps, with its pressure corrected to DFT's, to 45% of their starting temperature, and then to 300 K in a few ps. VASP, in r²SCAN+rVV10 without spin, then relaxed each glass's atoms and volume at 0 K. Springs kept the hot anions from pairing. So fast a quench leaves more disorder than a real glass has, and the composition may really crystallise or unmix.", "cell": "Number 1 of 6. One cell's values scatter about the glass's.", "atoms_in_the_cell": {"La": 2, "O": 67, "Zr": 32}, "structure": {"method": "A learned potential's quench, last relaxed in r²SCAN+rVV10 by our DFT code.", "cubic_cell_side_angstrom": 10.871, "positions_angstrom": {"La": [[2.87, 1.28, 6.29], [0.43, 6.2, 4.94]], "O": [[5.01, 5.44, 3.2], [6.96, 8.98, 10.07], [3.73, 3.44, 6.35], [0.71, 8.31, 0.67], [2.45, 4.89, 3.89], [1.38, 10.59, 4.86], [6.98, 5.42, 7.56], [1.19, 4.77, 6.81], [1.44, 10.18, 7.73], [8.17, 7.02, 9.17], [6.38, 0.49, 3.6], [9.53, 7.26, 6.74], [3.4, 7.82, 0.99], [3.98, 0.58, 8.38], [9.85, 6.32, 0.7], [7.25, 0.71, 9.25], [8.83, 8.81, 1.08], [7.75, 3.84, 3.02], [9.45, 3.74, 8.61], [9.57, 3.09, 0.81], [2.06, 5.05, 9.62], [3.68, 10.12, 10.42], [10.29, 9.44, 6.02], [3.9, 9.43, 6.35], [0.69, 2.29, 5.34], [3.16, 10.19, 2.45], [7.44, 6.37, 4.86], [1.33, 2.73, 1.4], [7.39, 6.04, 2.05], [5.98, 3.96, 5.55], [3.03, 2.25, 3.86], [0.47, 10.38, 2.05], [4.17, 0.01, 4.49], [1.94, 7.87, 9.08], [1.69, 7.49, 6.5], [9.22, 10.01, 3.65], [4.4, 5.85, 7.78], [7.73, 4.67, 0.09], [9.55, 4.82, 6.09], [1.55, 7.81, 3.29], [4.21, 7.76, 3.8], [6.66, 8.44, 6.77], [9.63, 7.47, 3.85], [5.69, 10.77, 1.07], [6.39, 8.34, 1.76], [7.93, 10.53, 5.98], [10.55, 4.52, 3.37], [4.67, 8.29, 8.96], [10.5, 1.65, 3.19], [4.16, 4.76, 1.02], [6.36, 2.57, 0.28], [1.25, 2.26, 8.1], [5.79, 1.07, 6.48], [10.79, 6.48, 8.76], [1.68, 5.48, 1.26], [5.88, 6.73, 10.53], [9.66, 1.28, 9.97], [10.01, 9.62, 9.05], [6.86, 8.92, 4.16], [8.56, 2.54, 5.78], [9.95, 1.07, 7.15], [1.18, 0.44, 10.66], [6.88, 2.94, 8.32], [3.74, 1.8, 0.75], [4.23, 3.15, 9.39], [5.27, 2.88, 2.87], [8.58, 0.45, 1.17]], "Zr": [[3.31, 9.53, 8.32], [8.54, 8.5, 5.41], [5.3, 4.0, 7.6], [4.58, 0.95, 2.64], [10.61, 1.29, 1.16], [0.86, 6.56, 10.6], [7.84, 4.31, 4.97], [6.12, 4.24, 1.53], [2.85, 9.24, 4.35], [7.66, 1.32, 7.13], [9.02, 5.65, 7.97], [10.65, 3.16, 6.93], [10.41, 8.62, 2.4], [6.22, 7.1, 3.47], [4.94, 1.27, 10.12], [6.24, 7.21, 8.33], [2.09, 9.76, 0.84], [2.35, 6.01, 7.85], [1.14, 3.04, 3.4], [5.83, 10.17, 5.56], [9.24, 4.72, 1.84], [3.12, 6.37, 2.41], [0.16, 8.4, 7.7], [8.12, 2.81, 10.09], [2.83, 3.67, 0.1], [10.36, 0.4, 5.0], [4.23, 3.86, 4.37], [8.48, 10.27, 10.23], [7.38, 10.17, 2.41], [7.77, 7.11, 0.3], [0.34, 0.65, 8.8], [5.08, 8.68, 0.15]]}}, "density": {"method": "The volume that VASP's r²SCAN+rVV10 gave after the learned potential's quench.", "known_error": "It was 4% from the measured density (root mean square) in 45 oxide glasses and dense films.", "g_per_cm3": 5.52}, "thermal_conductivity": {"method": "Calculated by the harmonic theory of Allen and Feldman, in r²SCAN+rVV10 without spin, by our plane-wave PAW DFT code. That relaxed the cell's atoms again at its volume, to 0.003 eV/Å, and found its force constants by perturbation theory, at 500 eV and Γ. They were interpolated to 4×4×4 wavevectors, with the long-ranged forces of the Born charges. A mode's diffusivity sums its couplings to the others by the heat flux, and we gave that sum's delta function a Gaussian's standard deviation of 1.1 meV, which is four spacings of the lower half of the modes. The modes have Bose–Einstein statistics, and the structure is frozen at every temperature. Anharmonicity, the long free paths of sound waves, any electrons' heat and a film's interfaces are left out.", "known_error": "It usually reads low, and it failed its check on films. For about 55 bulk oxide glasses at room temperature, it gave a median 0.8 of the measured value, and 0.65 to 1.1 for eight in ten. About a quarter of those were measured as diffusivities, which we multiplied by our own heat capacities. For 19 oxide and nitride films the median was 0.8 too, but that range was 0.5 to 1.6, and it predicted the changes between one laboratory's films no better than assuming none. In–Zn and In–Ga–Zn oxides read 0.45 to 0.75, and no oxide of Hf or Zr could be checked. Other temperatures are nearly unchecked, and the cold values can be much lower still, as Si₃N₄'s was at 100 K.", "at_300_k_w_per_m_k": 1.02, "along_x_y_and_z_at_300_k_w_per_m_k": [1.04, 1.03, 0.986], "by_temperature_w_per_m_k": {"100 K": 0.486, "150 K": 0.696, "200 K": 0.844, "250 K": 0.946, "300 K": 1.02, "400 K": 1.1, "500 K": 1.15, "600 K": 1.18}}, "dielectric_response": {"method": "Perturbation theory in r²SCAN+rVV10 by our DFT code, on a shifted 2×2×2 mesh, with the ions' part from the harmonic modes at Γ. One soft mode can dominate that part in a cell.", "known_error": "These weren't themselves checked against measurements. In 356 oxide cells both constants were a median 2% above those of a method in VASP, whose static constant erred by about 25% against measured oxides. That one was 1.6 to 1.8 times too high for five of nine films with much La or Zr, and only 0.4 to 0.6 of the four highest measured constants, those of Nb₂O₅, SrTa₂O₆, LaLuO₃ and a bismuth borate.", "electronic_dielectric_constant": 4.68, "static_dielectric_constant": 22.9, "mean_born_charges_e": {"La": 4.33, "O": -2.6, "Zr": 5.17}}, "run_times": ["r²SCAN+rVV10 relaxation, perturbation theory with a field and Allen–Feldman sums in our DFT code (101 atoms): 605 s on 16 vCPUs (AMD EPYC)."]}